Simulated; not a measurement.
{"formula": "Ba2Ag2ZnO2Se2", "space_group": "Cmce", "property": "Seebeck coefficient against doping and temperature", "of": {"carriers": "holes"}, "method": {"name": "Boltzmann equation at a constant relaxation time, on HSE06's bands with spin–orbit coupling, as our own script fitted them to its levels and r²SCAN's", "program": "The DFT code and BoltzTraP2 26.3.1", "known_error": "In our only tests with gaps over 1 eV in r²SCAN, on three oxides and TiCoSb, whose gaps reach 2.2 eV, it fell short of all 14 measured coefficients, typically by a third. Our checks add no k-points between the lines that a note describes, so a value can occasionally be off by several times what they show, above all where many bands cross near an edge, as in a supercell."}, "notes": ["Each mass is that of one parabolic band with as many holes and the same conductivity or Seebeck coefficient.", "While one sign of carrier conducts, the coefficient depends on how the relaxation time changes with energy, and not on its length. The second set of values has scattering in proportion to the density of states, which in doped crystals missed measurements by more, nearly always falling short, and sometimes had the wrong sign.", "Doping only moves the Fermi level in the static crystal's bands, which is crude at 10²¹ per cm³. Phonon drag and polarons are left out, and whether the crystal can be so doped or so heated isn't calculated.", "The remaining notes are on the crystal's structure and ground state.", "r²SCAN puts Cu's and Ag's filled d levels too high, so such a compound's gap is typically 0.6 to 1.1 eV too narrow, and can close."], "caution": "Some of these results are doubtful; see the notes after them.", "values": {"net_doping_per_cm3": [1e+18, 1e+19, 1e+20, 1e+21], "seebeck_coefficient_microvolt_per_K": {"300 K": [489, 295, 127, 47], "600 K": [595, 398, 212, 84], "900 K": [660, 462, 271, 113]}, "seebeck_coefficient_with_scattering_by_density_of_states_microvolt_per_K": {"300 K": [419, 227, 78, 18], "600 K": [524, 328, 147, 37], "900 K": [586, 389, 199, 59]}, "seebeck_coefficient_by_axis_microvolt_per_K": {"a": {"300 K": [421, 223, 37, null], "600 K": [518, 321, 146, 127], "900 K": [626, 429, 255, 180]}, "b": {"300 K": [492, 298, 129, 47], "600 K": [597, 400, 213, 83], "900 K": [660, 463, 271, 112]}, "c": {"300 K": [492, 298, 129, 47], "600 K": [597, 400, 213, 84], "900 K": [661, 463, 271, 113]}}, "conductivity_over_relaxation_time_1e18_per_ohm_m_s": {"300 K": [0.035, 0.34, 2.9, 20], "600 K": [0.027, 0.27, 2.5, 19], "900 K": [0.023, 0.23, 2.2, 18]}, "conductivity_over_relaxation_time_by_axis_1e18_per_ohm_m_s": {"a": {"300 K": [0.004, 0.037, 0.17, null], "600 K": [0.0017, 0.016, 0.11, 0.63], "900 K": [0.0011, 0.011, 0.092, 0.73]}, "b": {"300 K": [0.05, 0.49, 4.3, 29], "600 K": [0.04, 0.4, 3.7, 28], "900 K": [0.034, 0.34, 3.3, 27]}, "c": {"300 K": [0.05, 0.49, 4.3, 29], "600 K": [0.04, 0.4, 3.7, 28], "900 K": [0.034, 0.34, 3.3, 27]}}, "undoped_seebeck_coefficient_microvolt_per_K": {"900 K": -653}, "undoped_seebeck_coefficient_with_scattering_by_density_of_states_microvolt_per_K": {"900 K": -1051}, "undoped_seebeck_coefficient_by_axis_microvolt_per_K": {"a": {"900 K": -1144}, "b": {"900 K": -480}, "c": {"900 K": -478}}, "undoped_conductivity_over_relaxation_time_1e18_per_ohm_m_s": {"900 K": 3.1e-05}, "undoped_conductivity_over_relaxation_time_by_axis_1e18_per_ohm_m_s": {"a": {"900 K": 2.4e-05}, "b": {"900 K": 3.4e-05}, "c": {"900 K": 3.4e-05}}, "undoped_carriers_of_each_sign_per_cm3": {"900 K": 270000000000000.0}, "fermi_level_below_the_valence_band_top_eV": {"300 K": [-0.08, -0.02, 0.06, 0.26], "600 K": [-0.23, -0.11, 0.02, 0.25], "900 K": [-0.4, -0.22, -0.03, 0.23]}, "conductivity_mass_in_electron_masses": {"300 K": [0.81, 0.83, 0.97, 1.4], "600 K": [1.0, 1.0, 1.1, 1.5], "900 K": [1.2, 1.2, 1.3, 1.6]}, "seebeck_mass_in_electron_masses": {"300 K": [0.97, 0.98, 1.0, 1.6], "600 K": [1.1, 1.1, 1.1, 1.5], "900 K": [1.2, 1.2, 1.2, 1.4]}, "highest_power_factor_over_relaxation_time_1e10_W_per_m_K2_s": {"300 K": 4.8, "600 K": 14, "900 K": 24}, "doping_at_that_power_factor_per_cm3": {"300 K": 7e+19, "600 K": 7e+20, "900 K": 7e+20}, "seebeck_coefficient_at_that_power_factor_microvolt_per_K": {"300 K": 146, "600 K": 98, "900 K": 138}, "with_a_coefficient_of_at_least_100_microvolt_per_K": {"highest_power_factor_over_relaxation_time_1e10_W_per_m_K2_s": {"600 K": 14}, "doping_at_that_power_factor_per_cm3": {"600 K": 7e+20}, "seebeck_coefficient_at_that_power_factor_microvolt_per_K": {"600 K": 100}}, "gap_of_these_bands_eV": 1.91}, "structure": {"cell": {"a": 20.159, "b": 6.063, "c": 6.063}, "sites": [["Ag", "8e", 0.25, 0.2476, 0.25], ["Ba", "8d", 0.4131, 0, 0], ["Zn", "4a", 0, 0, 0], ["O", "8f", 0, 0.2156, 0.2156], ["Se", "8d", 0.163, 0, 0]], "relaxed_in": "r²SCAN", "starting_structure": "a calculated one from the Materials Project"}, "ground_state": {"method": "r²SCAN", "program": "dft", "energy_above_hull_meV_per_atom": 21, "magnetic_order": "none"}, "notes_on_the_results": {"notes": ["The bands are r²SCAN's, corrected by a fit to HSE06's own levels at 36 k-points. Near the edges the fit misses a point that is left out of it by about 3 meV, on average.", "The bands have a gap of 1.91 eV, against a gap of 1.44 eV in r²SCAN with spin–orbit coupling.", "Within 0.3 eV of their top, the valence bands have maxima at Γ (one valley) and at Γ (one valley, 0.19 eV lower).", "The sums count the calculated bands' states within 1.2 eV of the band edges, with BoltzTraP2's limit on the Fermi function's argument (fd._FD_XMAX) set to 60. For the second set, our script finds the mean squared velocity at each energy in bins of 0.005 meV, on up to eight randomly shifted k-meshes.", "BoltzTraP2 interpolated the bands from 501 k-points that symmetry leaves distinct, and misses further points near the edges by about 1 meV. The crystal's lattice planes lie up to 10.1 Å apart, so each k-point near a band edge was put on a line of 16 across the zone, at right angles to those planes. As a check, the sums were repeated with lines of half as many, and with a Fourier series that is smoother from one line to the next, each time with other random shifts. That changes the given tables of Seebeck coefficients and conductivities by 1% or less, with a coefficient's size taken as at least 86 μV/K and at most 500. The values along an axis are null wherever it conducts under 2% as well as the best, since the fit's errors of a few meV can exceed the bands' own dispersion along it.", "The undoped values hang on the gap, and the coefficient above all on the assumption that electrons and holes have the same relaxation time. At 900 K they hold only for a perfect crystal, since a real one's defects can outnumber so few carriers. At 300 and 600 K so few carriers cross the gap that they aren't given.", "The values without an axis are for grains of all orientations side by side. It can conduct under 5% as well along a as it does at best, so the coefficient there is of little use.", "The highest power factor is sought among the dopings of 10¹⁷ to 10²¹ per cm³ that give the coefficient the carriers' own sign, and leave the Fermi level within 0.5 eV of the gap. At 600 K its coefficient is under 100 μV/K in size, so the carriers' own conduction of heat would leave a poor thermoelectric."]}, "run_times": {"this_property": ["r²SCAN+SOC single point with band energies, 6 runs (18 atoms, 36 k-points): from 14 s (bands at 6 k-points) to 63 s (bands at 64 k-points) on 16 vCPUs, summing to 3.1 min.", "Gaussian-process model of a hybrid's correction to the bands, 3 runs: 1 to 2 s each on 4 vCPUs (Intel Xeon), summing to 4 s.", "HSE06+SOC single point with band energies, 5 runs (18 atoms, 15 k-points, bands at 6 k-points, light settings): 60 s to 2.4 min each on 32 vCPUs, summing to 7.2 min.", "r²SCAN+SOC single point with band energies, 6 runs (18 atoms, 36 k-points): from 60 s to 2.9 min (both of those: bands at 65 k-points) on 16 vCPUs (Intel Xeon), summing to 13 min.", "BoltzTraP2, band interpolation and Boltzmann transport, 3 runs (18 atoms, 10 bands): from 17 s (267 irreducible k-points) to 20 s (501 irreducible k-points) on 4 vCPUs (Intel Xeon), summing to 54 s.", "BoltzTraP2, band interpolation and search for valleys (18 atoms, 10 bands, 114 irreducible k-points): 3 s on 4 vCPUs (Intel Xeon).", "Together these used 8.2 vCPU-hours."]}}